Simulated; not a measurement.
{"formula": "BaAu3Ga", "space_group": "I4mm", "property": "electric field gradients and quadrupole couplings", "method": {"name": "r²SCAN", "program": "dft", "known_error": "These runs use's own PAW data, which differ from the ground state's."}, "notes": ["The gradients are for atoms at rest. Vzz is the tensor's principal value of largest size. A coupling is the size of eQVzz/h, for the isotope's tabulated quadrupole moment Q (Stone, IAEA, INDC(NDS)-0833, 2021). A site's number counts its element's sites in the structure's order.", "Spin–orbit coupling is left out, which can move the gradients at and beside Au. In our tests it moved some heavy elements' by next to nothing, and Bi's in Bi₂Se₃ by over half."], "caution": "Some of these results are doubtful; see the notes after them.", "structure": {"cell": {"a": 4.835, "c": 10.076}, "sites": [["Ba", "2a", 0, 0, 0], ["Au", "2a", 0, 0, 0.3968], ["Au", "4b", 0, 0.5, 0.2412], ["Ga", "2a", 0, 0, 0.6467]], "relaxed_in": "r²SCAN", "starting_structure": "a guess, made by putting other elements into another crystal's structure, and relaxing or resizing it with learned potentials"}, "values": {"sites": {"Ba": {"Vzz_1e21_V_per_m2": -2.69, "asymmetry": 0.0, "isotope": "137Ba", "quadrupole_coupling_size_MHz": 15.4, "highest_NQR_line_MHz": 7.68}, "Au1": {"Vzz_1e21_V_per_m2": -12.6, "asymmetry": 0.0, "Vzz_axis": "along c (towards a neighbouring Ga)", "isotope": "197Au", "quadrupole_coupling_size_MHz": 167, "highest_NQR_line_MHz": 83.3}, "Au2": {"Vzz_1e21_V_per_m2": 22.1, "asymmetry": 0.53, "Vzz_axis": "along c", "isotope": "197Au", "quadrupole_coupling_size_MHz": 292, "highest_NQR_line_MHz": 153}, "Ga": {"Vzz_1e21_V_per_m2": -1.22, "asymmetry": 0.0, "isotope": "69Ga", "quadrupole_coupling_size_MHz": 5.05, "highest_NQR_line_MHz": 2.53}}}, "ground_state": {"method": "r²SCAN", "program": "dft", "energy_above_hull_meV_per_atom": 18, "magnetic_order": "none"}, "notes_on_the_results": {"notes": ["By Löwdin's projections in the DFT code, Au1's d orbitals hold 9.71 electrons, and dxy + dx²−y² − (dxz + dyz)/2 − dz² is +0.05, with z along the axis of Vzz; Au2's d orbitals hold 9.69 electrons, and dxy + dx²−y² − (dxz + dyz)/2 − dz² is −0.02, with z along the axis of Vzz. These counts move charge from anions to cations, so they compare only between sites with like neighbours, and to about 0.03 electron. A positive imbalance makes Vzz more positive, but uneven p orbitals, which aren't counted, often outweigh it.", "The gradient at Au1 and Au2 is less sure than the known error says. Those of linear gold(I) were 11 to 38% too small, and those of square-planar gold(III) up to 1.9 mm/s off, most of all where the measured one is near zero.", "At Ba and Ga, a coarser mesh of k-points may change the gradient by up to a quarter, or by 0.04 × 10²¹ V/m² where it is small.", "The remaining notes are on the crystal's structure and ground state.", "The crystal lies 18 meV per atom above another structure of this formula, one from our own calculations in space group P4/nmm."]}, "run_times": {"this_property": ["r²SCAN single point with electric field gradients (5 atoms, 3,456 k-points): 2.2 min on 4 vCPUs (Intel Xeon).", "r²SCAN single point with electric field gradients on a coarser k-mesh as a check (5 atoms, 1,600 k-points): 32 s on 4 vCPUs (Intel Xeon).", "r²SCAN single point (5 atoms, 800 k-points): 21 s on 4 vCPUs (AMD EPYC).", "Together these used 12 vCPU-minutes."]}}